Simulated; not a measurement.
{"formula": "K4GeO4", "space_group": "P-1", "property": "dielectric response", "method": {"name": "r²SCAN perturbation theory, at 0 K", "program": "dft", "known_error": "In our tests against measurements, in r²SCAN, electronic permittivities of main-group and closed-shell compounds were typically 4% too high (65 crystals), and static ones under 20 were 4% off (85, mostly measured at room temperature)."}, "notes": ["The indices and the reflectance, at normal incidence, hold well below the gap and above the vibrations, and the polarisability is by Clausius and Mossotti's relation. A single permittivity is a mean over directions, and the single index and the reflectance follow from the mean electronic permittivity. The principal indices are listed lowest first, and the birefringence is their spread.", "Tensors have x along a and y in the plane of a and b, and a Born tensor is that of the atom at its site's listed position, with a row for each direction of the field. An element's sites are numbered in the structure's order.", "The listed frequencies are harmonic, at Γ and transverse, with each degenerate set given once. Stability away from Γ wasn't calculated.", "The remaining notes are on the crystal's structure and ground state.", "The gap in r²SCAN is typically 20 to 30% too narrow, by our tests."], "structure": {"cell": {"a": 6.319, "b": 6.419, "c": 9.308, "alpha": 72.42, "beta": 80.19, "gamma": 66.5}, "sites": [["K", "2i", 0.2175, 0.4641, 0.1254], ["K", "2i", 0.2466, 0.2701, 0.5367], ["K", "2i", 0.2504, 0.9177, 0.3474], ["K", "2i", 0.2803, 0.0023, 0.9428], ["Ge", "2i", 0.2626, 0.6579, 0.7487], ["O", "2i", 0.0435, 0.7926, 0.8767], ["O", "2i", 0.1105, 0.6693, 0.6015], ["O", "2i", 0.4337, 0.3634, 0.8398], ["O", "2i", 0.4415, 0.8268, 0.6849]], "relaxed_in": "r²SCAN", "starting_structure": "a measured one from the Crystallography Open Database"}, "values": {"static_permittivity": 7.46, "electronic_permittivity": 2.59, "ionic_permittivity": 4.86, "refractive_index": 1.61, "principal_refractive_indices": [1.605, 1.609, 1.618], "birefringence": 0.013, "reflectance_below_the_gap": 0.055, "electronic_polarisability_Å3_per_formula_unit": 13.6, "static_permittivity_tensor": [[7.96, 0.11, 0.48], [0.11, 6.99, 0.6], [0.48, 0.6, 7.42]], "electronic_permittivity_tensor": [[2.61, -0.01, 0.01], [-0.01, 2.59, -0.01], [0.01, -0.01, 2.58]], "born_charges_e": [{"site": "K1", "mean": 1.12, "tensor": [[1.25, 0.03, 0.05], [0.01, 0.93, -0.09], [0.04, -0.08, 1.18]]}, {"site": "K2", "mean": 1.13, "tensor": [[1.09, 0.03, 0], [0, 1.2, 0.03], [0.06, 0.06, 1.09]]}, {"site": "K3", "mean": 1.14, "tensor": [[1.1, -0.1, -0.02], [-0.08, 1.15, -0.03], [-0.03, -0.08, 1.17]]}, {"site": "K4", "mean": 1.14, "tensor": [[1.06, 0.04, 0], [0.07, 1.27, 0.09], [-0.02, 0.1, 1.1]]}, {"site": "Ge", "mean": 2.65, "tensor": [[2.71, -0.01, 0.05], [-0.02, 2.64, -0.04], [0.06, -0.06, 2.59]]}, {"site": "O1", "mean": -1.81, "tensor": [[-1.73, 0.26, 0.2], [0.26, -1.82, -0.37], [0.24, -0.36, -1.87]]}, {"site": "O2", "mean": -1.79, "tensor": [[-1.87, -0.06, -0.42], [-0.11, -1.53, -0.13], [-0.49, -0.11, -1.97]]}, {"site": "O3", "mean": -1.79, "tensor": [[-1.52, 0.18, -0.13], [0.2, -2.2, 0.37], [-0.11, 0.34, -1.65]]}, {"site": "O4", "mean": -1.78, "tensor": [[-2.09, -0.36, 0.26], [-0.33, -1.63, 0.16], [0.26, 0.19, -1.63]]}], "infrared_active_frequencies_cm-1": [79, 86, 90, 117, 119, 126, 145, 149, 155, 158, 182, 191, 197, 209, 226, 316, 336, 343, 366, 377, 650, 654, 674, 711], "permittivity_that_each_adds": [0.31, 0.33, 0.4, 0.1, 0.39, 0.09, 0.57, 0.23, 0.54, 0.1, 0.31, 0.14, 0.09, 0.11, 0.14, 0.01, 0.1, 0.17, 0.18, 0.18, 0.12, 0.13, 0.1, 0.01], "other_optical_frequencies_cm-1": [61, 73, 89, 90, 93, 105, 114, 121, 137, 137, 153, 162, 183, 189, 198, 202, 211, 234, 298, 327, 365, 371, 391, 653, 669, 693, 712], "highest_polar_longitudinal_frequency_cm-1": 733}, "ground_state": {"method": "r²SCAN", "program": "dft", "energy_above_hull_meV_per_atom": 0, "magnetic_order": "none"}, "notes_on_the_results": {"notes": ["Of the 4.86 that the ions add to the mean permittivity, 0.57 comes from the vibration at 145 cm⁻¹ (kinetic energy 69% K and 24% O), 0.54 from that at 155 cm⁻¹ (66% K, 21% O and 13% Ge) and 0.40 from that at 90 cm⁻¹ (80% K and 16% O). The lowest vibration that adds 0.1 or more is at 79 cm⁻¹ (93% K), and adds 0.31. The polar vibrations' mean frequency, weighted by what each adds and taken over inverse squares, is 133 cm⁻¹.", "The lowest optical vibration's kinetic energy is 78% K and 18% O, and the highest one's 94% O.", "The structure's symmetry forbids piezoelectricity."]}, "run_times": {"this_property": ["r²SCAN DFPT Γ-point phonons, permittivity and Born charges with their ground state (18 atoms, 32 k-points, further k-points of its own for the field's response): 79 s on 16 vCPUs (Intel Xeon)."]}}